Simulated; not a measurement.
{"formula": "HfTiNbPt", "space_group": "P4mm", "property": "optical response and colour of a metal", "method": {"name": "r²SCAN", "program": "dft", "known_error": "In our tests on 21 metals, its reflectance near 633 nm missed the measured one by 4 percentage points in the median, but by 19 to 28 in copper, TiN and AuAl₂, and in an earlier test by 38 in VN."}, "notes": ["The spectrum is that of independent particles, without local fields or spin–orbit coupling. The free electrons' damping isn't calculated, but taken as 0.1 eV. The transitions between bands are smeared by 0.1 eV, and their lifetimes, which would smooth peaks and dips, are left out.", "A reflectance is a flat surface's at normal incidence, and the colour is that of its mirror reflection in daylight. They and ε are means over polarisations. The film is free-standing and has that mean ε, and the sunlight is AM1.5G. The sphere is far smaller than the wavelength, and a value for a range is a mean over photon energy.", "The lowest plasmon is taken as the first energy at which ε₁ rises through zero with an ε₂ under 2, or under 5 if that zero is sharp. The strongest peak of energy loss can lie far higher. Over 8 eV ε₁ often grazes zero, so the plasmon can be many eV wide, and another zero could have counted. Its energy hasn't been tested against measurement."], "values": {"unscreened_plasma_energy_of_free_electrons_eV": 5.38, "least_unscreened_plasma_energy_over_polarisations_eV": 4.23, "polarisation_of_plasmon_and_onset": "across c", "lowest_plasmon_eV": 13.07, "interband_onset_eV": null, "reflectance_percent": {"450 nm": 51, "550 nm": 61, "633 nm": 64, "650 nm": 64}, "permittivity_at_633_nm": {"ε1": -8.8, "ε2": 25}, "interband_ε2": {"0.5 eV": 78, "0.75 eV": 62, "1 eV": 45, "1.25 eV": 34, "1.5 eV": 31, "2 eV": 24, "3 eV": 12, "5 eV": 10}, "plasmonic_quality_−ε1/ε2_at_633_nm": 0.35, "colour_CIELAB": {"L*": 82, "a*": 0, "b*": 9, "C*": 9}, "sunlight_absorbed_by_an_opaque_piece_percent": 35, "daylight_through_a_10_nm_film_percent": 23, "width_of_hyperbolic_range_eV": 0.0, "absorption_of_a_small_sphere_in_water_um2_per_um3": {"400 to 700 nm": 16, "700 to 1350 nm": 3.9}, "mean_interband_ε2_from_800_to_2500_nm": 48}, "structure": {"cell": {"a": 3.282, "c": 6.536}, "sites": [["Hf", "1a", 0, 0, 0], ["Ti", "1a", 0, 0, 0.4903], ["Nb", "1b", 0.5, 0.5, 0.7292], ["Pt", "1b", 0.5, 0.5, 0.25]], "relaxed_in": "r²SCAN", "starting_structure": "a calculated one from the Alexandria database"}, "ground_state": {"method": "r²SCAN", "program": "dft", "energy_above_hull_meV_per_atom": 108, "magnetic_order": "none"}, "notes_on_the_results": {"notes": ["The free electrons' plasma energy is 5.38 eV (5.9 across c and 4.2 along c). The plasmon is given for light polarised across c, where the crystal conducts best. That polarisation's ε₁ first rises through zero at 3.22 eV, but with an ε₂ of 11 that is too damped to count as a plasmon. The lowest zero that is sharp, or has little loss, is the plasmon at 13.07 eV.", "Up to 8 eV, the mean ε₂ of the transitions between bands has a local peak of 16 at 4.0 eV. For light polarised across c, the ε₂ of the transitions between bands is already over 1 at 0.3 eV, the lowest energy that is looked at, so no onset is given. A clear window, in which it stays under 1 just above the plasmon, is looked for only where the plasmon lies under 5 eV.", "At 633 nm, depending on the polarisation, it reflects 66% across c and 61% along c, a contrast of 5 points.", "The absorption of a small sphere of it in water has no strong, clear peak between 0.5 and 5 eV, but rises to 52 μm² per μm³ by 5 eV. The sphere's plasmon needs ε₁ near −3.5 and a small ε₂.", "From 2.20 eV to 3.21 eV, ε₁ is negative for one polarisation and positive for another, and that is the widest of several such stretches. But to count as hyperbolic it has to be larger in size than ε₂ in both, and no such range is 0.05 eV wide. Within that stretch it comes nearest at 2.44 eV, where ε is −9.4 + 14i across c and 4.4 + 16i along c."]}, "run_times": {"this_property": ["r²SCAN single point with independent-particle optics (4 atoms, 968 k-points, 484-point k-mesh for the optics, 78 bands, k·p interpolation between the k-points): 36 s on 4 vCPUs (AMD EPYC)."]}}